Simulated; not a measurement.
{"formula": "Mg2AuGa2", "space_group": "C2/m", "property": "Mössbauer parameters", "of": {"nucleus": "197Au"}, "method": {"name": "r²SCAN", "program": "dft", "known_error": "Those of linear gold(I) were 11 to 38% too small, and those of square-planar gold(III) up to 1.9 mm/s off, most of all where the measured one is near zero."}, "notes": ["Spin–orbit coupling is left out, which can move the gradients at and beside Au. In our tests it moved some heavy elements' by next to nothing, and Bi's in Bi₂Se₃ by over half.", "The line was fitted to shifts from −1.47 to +2.45 mm/s, so one outside that range may be further off."], "caution": "The crystal's structure or ground state is in some doubt; see the notes after the results.", "values": {"sites": {"Au": {"isomer_shift_mm_per_s": null, "quadrupole_splitting_mm_per_s": -1.5, "Vzz_1e21_V_per_m2": -13.7, "asymmetry": 0.47, "Vzz_axis": "at 53° to its shortest bond (to Ga)"}}}, "structure": {"cell": {"a": 9.761, "b": 4.003, "c": 10.515, "beta": 112.38}, "sites": [["Mg", "4i", 0.0158, 0, 0.1948], ["Mg", "4i", 0.1852, 0, 0.6119], ["Au", "4i", 0.2961, 0, 0.1822], ["Ga", "4i", 0.3579, 0, 0.9545], ["Ga", "4i", 0.4592, 0, 0.5997]], "relaxed_in": "r²SCAN", "starting_structure": "a calculated one from the Alexandria database"}, "ground_state": {"method": "r²SCAN", "program": "dft", "energy_above_hull_meV_per_atom": 26, "magnetic_order": "none"}, "notes_on_the_results": {"notes": ["The parameters are for atoms at rest. Velocities are for the γ ray of 77.3 keV. The splitting has the sign of eQVzz, for the ground level's tabulated quadrupole moment Q of +547 mb (Stone, IAEA, INDC(NDS)-0833, 2021).", "At Au the isomer shift comes out as +5.02 mm/s.", "By Löwdin's projections in the DFT code, Au's d orbitals hold 9.65 electrons, and dxy + dx²−y² − (dxz + dyz)/2 − dz² is +0.03, with z along the axis of Vzz. These counts move charge from anions to cations, so they compare only between sites with like neighbours, and to about 0.03 electron. A positive imbalance makes Vzz more positive, but uneven p orbitals, which aren't counted, often outweigh it.", "The isomer shift is against a source in Pt, from the density at the nucleus by a straight line that is fitted to the measured shifts of 12 sites. It misses those by nearly a fifth of their range, so the shift isn't given as a value.", "The remaining notes are on the crystal's structure and ground state.", "Started from a learned potential's guess instead, DFT relaxes the crystal into another form, with space group C2/m and 18.56 Å³ per atom, which is 5 meV per atom lower."]}, "run_times": {"this_property": ["r²SCAN single point with electric field gradients (10 atoms, 2,304 k-points): 99 s on 16 vCPUs (Intel Xeon).", "r²SCAN single point with electric field gradients on a coarser k-mesh as a check (10 atoms, 1,024 k-points): 57 s on 4 vCPUs (Intel Xeon).", "r²SCAN single point (10 atoms, 540 k-points): 18 s on 16 vCPUs (AMD EPYC).", "Together these used 35 vCPU-minutes."]}}